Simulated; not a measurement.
{"formula": "Ag2MgGeSe4", "space_group": "I-4", "property": "effective masses", "method": {"name": "r²SCAN+rVV10 without spin–orbit coupling or phonons, as the bare bands' conductivity masses, averaged over each edge's carriers at 300 K", "program": "The DFT code and BoltzTraP2 26.3.1", "known_error": "In our tests against HSE06 with spin–orbit coupling, r²SCAN's mean masses were 8% off for the electrons of 12 semiconductors and 13% off for the holes of nine, which were mostly too light."}, "notes": ["A carrier's mass is the harmonic mean over directions.", "The distance to the next band is the least at one k-point, among the states within 0.1 eV of the edge.", "The remaining notes are on the crystal's structure and ground state.", "r²SCAN+rVV10 puts Cu's and Ag's filled d levels too high, so such a compound's gap is typically 0.6 to 1.1 eV too narrow, and can close."], "structure": {"cell": {"a": 6.003, "c": 11.291}, "sites": [["Ag", "2a", 0, 0, 0], ["Ag", "2c", 0, 0.5, 0.25], ["Mg", "2b", 0, 0, 0.5], ["Ge", "2d", 0, 0.5, 0.75], ["Se", "8g", 0.2251, 0.2666, 0.63]], "relaxed_in": "r²SCAN+rVV10", "starting_structure": "a calculated one from the Alexandria database"}, "values": {"electron_mass_mₑ": 0.15, "electron_masses_by_direction_mₑ": {"in the ab plane": 0.15, "along c": 0.14}, "electron_density_of_states_mass_mₑ": 0.14, "effective_density_of_conduction_states_at_300_K_per_cm3": 1.3e+18, "conduction_bottom_at": "Γ", "distance_to_the_next_conduction_band_eV": 1.58, "hole_mass_mₑ": 0.93, "hole_masses_by_direction_mₑ": {"in the ab plane": 1.2, "along c": 0.64}, "hole_density_of_states_mass_mₑ": 1.2, "effective_density_of_valence_states_at_300_K_per_cm3": 3.3e+19, "valence_top_at": "Γ", "distance_to_the_next_valence_band_eV": 0.13}, "ground_state": {"method": "r²SCAN+rVV10", "program": "dft", "energy_above_hull_meV_per_atom": 29, "magnetic_order": "none"}, "run_times": {"this_property": ["r²SCAN+rVV10 single point with band energies (8 atoms, 5×5×5 k-mesh, bands at 39 k-points): 21 s on 4 vCPUs (AMD EPYC).", "r²SCAN+rVV10 single point with band energies, 5 runs (8 atoms, 5×5×5 k-mesh): from 15 s (bands at 261 k-points) to 40 s (bands at 320 k-points) on 16 vCPUs, summing to 1.8 min.", "BoltzTraP2, band interpolation and Boltzmann transport (8 atoms, 4 bands, 702 irreducible k-points): 25 s on 4 vCPUs (AMD EPYC).", "Together these used 32 vCPU-minutes."]}}